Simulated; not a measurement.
{"formula": "NaHg2AlF8", "space_group": "C2/m", "property": "band gap", "method": {"name": "HSE06, without phonons or spin–orbit coupling, but for the values that name the coupling", "program": "dft"}, "notes": ["The change that spin–orbit coupling makes to the gap is from HSE06 made self-consistent with it.", "Coordinates of k are in the reciprocal axes of the conventional cell."], "values": {"band_gap_eV": 4.14, "gap_type": "indirect", "valence_top_at": "zone-boundary point k = (0.5, 0.5, 0)", "conduction_bottom_at": "Γ", "least_direct_gap_eV": 4.31, "least_direct_gap_at": "Γ", "band_gap_with_spin_orbit_eV": 4.04, "least_direct_gap_with_spin_orbit_eV": 4.21}, "structure": {"cell": {"a": 7.006, "b": 7.005, "c": 6.833, "beta": 92.64}, "sites": [["Na", "2a", 0, 0, 0], ["Hg", "4i", 0.4572, 0, 0.7433], ["Al", "2c", 0, 0, 0.5], ["F", "4i", 0.2617, 0, 0.4804], ["F", "4i", 0.3082, 0, 0.0294], ["F", "8j", 0.0229, 0.1754, 0.6931]], "relaxed_in": "r²SCAN", "starting_structure": "a calculated one from the Alexandria database"}, "ground_state": {"method": "r²SCAN", "program": "dft", "energy_above_hull_meV_per_atom": 52, "band_gap_eV": 2.78, "band_gap_with_spin_orbit_eV": 2.68, "magnetic_order": "none"}, "notes_on_the_results": {"on_the_method": {"known_error": "In our tests on ten ionic halides to which it gave 4 to 6 eV, HSE06 was 1.1 to 2.6 eV narrower than the measured band gap."}}, "run_times": {"this_property": ["HSE06 single point with band energies, 2 runs (12 atoms): 8 s (30 k-points, bands at 1 k-point) and 16 s (75 k-points, bands at 6 k-points) on 16 vCPUs.", "HSE06+SOC single point with band energies (12 atoms, 30 k-points, bands at 1 k-point): 50 s on 16 vCPUs (Intel Xeon).", "Together these used 20 vCPU-minutes."]}}